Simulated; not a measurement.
{"formula": "Ba3CaSe4", "space_group": "Cmmm", "property": "band gap under pressure", "method": {"name": "r²SCAN+rVV10, from cells of slightly less and more volume with the shape and atoms relaxed, at 0 K", "program": "dft", "known_error": "In our tests of r²SCAN on nine mostly stiff crystals without moments, the gap's dE/d ln V was on average 1.0 eV from the measured one and its dE/dP 7 meV per GPa, though a soft crystal's error per GPa can be many times that."}, "notes": ["The remaining notes are on the crystal's structure and ground state.", "The gap in r²SCAN+rVV10 is typically 20 to 30% too narrow, by our tests."], "structure": {"cell": {"a": 9.125, "b": 12.893, "c": 4.561}, "sites": [["Ba", "2a", 0, 0, 0], ["Ba", "4f", 0.25, 0.25, 0.5], ["Ca", "2b", 0.5, 0, 0], ["Se", "4h", 0.2667, 0, 0.5], ["Se", "4i", 0, 0.2593, 0]], "relaxed_in": "r²SCAN+rVV10", "starting_structure": "a calculated one from the Alexandria database"}, "values": {"gap_slope_with_pressure_meV_per_GPa": -47.8, "gap_slope_with_log_volume_eV": 2.05, "least_direct_gap_slope_with_log_volume_eV": 2.01, "hydrostatic_bulk_modulus_GPa": 43.0}, "ground_state": {"method": "r²SCAN+rVV10", "program": "dft", "energy_above_hull_meV_per_atom": 47, "band_gap_eV": 2.23, "magnetic_order": "none"}, "notes_on_the_results": {"notes": ["With 2% less and more volume (steps of 0.02 in ln V), and the shape and atoms relaxed, the pressure changes by +0.90 and −0.82 GPa, which is a bulk modulus of 43.0 GPa. Each 1% of volume changes a by 0.33%, b by 0.34% and c by 0.34%.", "The r²SCAN+rVV10 gap changes by −42 meV when squeezed and by +40 meV when stretched, so dE/d ln V is 2.05 eV and dE/dP is −47.8 meV per GPa.", "The least direct gap changes by −41 meV when squeezed and by +39 meV when stretched, so its dE/d ln V is 2.01 eV and its dE/dP is −46.9 meV per GPa."]}, "run_times": {"this_property": ["r²SCAN+rVV10 relaxation in a fixed cell, 6 runs (8 atoms, 128 k-points): from 6 s to 10 s (both of those: 2 steps) on 16 vCPUs (AMD EPYC), summing to 45 s.", "r²SCAN+rVV10 single point with band energies, 3 runs (8 atoms, 32 k-points, bands at 31 k-points): 11 to 13 s each on 4 vCPUs (AMD EPYC), summing to 36 s.", "Together these used 14 vCPU-minutes."]}}